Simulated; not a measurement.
{"series": "The ions of MoBrₙ(CO), in the gas", "what_changes": "the number of Br ligands, n", "about": "These values are gathered from the members' own records, and the series may have further members that aren't given here. A pair of members is compared in the methods that have both. The methods disagree on it if two put it in opposite orders, each by more than any stated margin, and it's otherwise too close to tell if one is within that margin. Signs are counted likewise. A percentage is null where the mean size is within the margin. Agreement between methods doesn't show that they're right.", "quantities": [{"quantity": "the vertical ionisation energy, in eV", "methods_and_checks": ["Single points in PySCF, in a triple-zeta basis with diffuse functions (quadruple zeta for CCSD(T)), on ωB97X-D3(BJ) structures, with a shared spin–orbit shift and, unless the value is vertical, zero-point energy. A member may never have been made. The check that follows covers only the members that are marked as within it. On 24 measured vertical ionisation energies of transition metals' compounds (d⁰ and d¹⁰ halides and oxides, metallocenes and two carbonyls), ωB97M-V is off by a mean of 0.22 eV (2.3%), which passes the limit of 5% that was set beforehand, as do its trends."], "members": [{"member": "Mo(CO)", "note": "It's within the check.", "ωB97M-V": 6.59, "PBE0-D3(BJ)": 6.81, "r²SCAN-D4": 6.89, "B2GP-PLYP-D3(BJ)": 6.63, "CCSD(T)": 6.69}, {"member": "MoBr(CO)", "ωB97M-V": 8.25, "PBE0-D3(BJ)": 8.4, "r²SCAN-D4": 8.54, "B2GP-PLYP-D3(BJ)": 8.32, "CCSD(T)": 8.41}, {"member": "MoBr2(CO)", "ωB97M-V": 8.57, "PBE0-D3(BJ)": 8.45, "r²SCAN-D4": 8.29, "B2GP-PLYP-D3(BJ)": 8.32, "CCSD(T)": 8.38}], "agreement": {"margin": 0.05, "all methods": {"on_each_member's_sign": {"agree": 3, "disagree": 0}, "on_each_pair's_order": {"agree": 2, "disagree": 1}}, "PBE0-D3(BJ) against ωB97M-V": {"on_each_member's_sign": {"agree": 3, "disagree": 0}, "on_each_pair's_order": {"agree": 2, "disagree": 0, "too_close_to_tell": 1}, "mean_difference": 0.0833, "mean_absolute_difference_as_percent_of_the_mean_size": 2.1, "mean_absolute_difference_in_changes_between_members_as_percent_of_their_mean_size": 17.2}, "r²SCAN-D4 against ωB97M-V": {"on_each_member's_sign": {"agree": 3, "disagree": 0}, "on_each_pair's_order": {"agree": 2, "disagree": 1}, "mean_difference": 0.103, "mean_absolute_difference_as_percent_of_the_mean_size": 3.7, "mean_absolute_difference_in_changes_between_members_as_percent_of_their_mean_size": 29.3}, "B2GP-PLYP-D3(BJ) against ωB97M-V": {"on_each_member's_sign": {"agree": 3, "disagree": 0}, "on_each_pair's_order": {"agree": 2, "disagree": 0, "too_close_to_tell": 1}, "mean_difference": -0.0467, "mean_absolute_difference_as_percent_of_the_mean_size": 1.5, "mean_absolute_difference_in_changes_between_members_as_percent_of_their_mean_size": 16.2}, "CCSD(T) against ωB97M-V": {"on_each_member's_sign": {"agree": 3, "disagree": 0}, "on_each_pair's_order": {"agree": 2, "disagree": 0, "too_close_to_tell": 1}, "mean_difference": 0.0233, "mean_absolute_difference_as_percent_of_the_mean_size": 1.9, "mean_absolute_difference_in_changes_between_members_as_percent_of_their_mean_size": 17.7}}}, {"quantity": "the adiabatic ionisation energy, in eV", "methods_and_checks": ["Single points in PySCF, in a triple-zeta basis with diffuse functions (quadruple zeta for CCSD(T)), on ωB97X-D3(BJ) structures, with a shared spin–orbit shift and, unless the value is vertical, zero-point energy. A member may never have been made. Each ion has the lowest form that any start reached. Other isomers weren't searched for, and may lie lower. The check that follows covers only the members that are marked as within it. On 23 measured adiabatic ionisation energies of transition metals' compounds (small oxides, carbonyls, Cp compounds and three monofluorides), ωB97M-V is off by a mean of 0.22 eV (2.9%), which passes the limit of 5% that was set beforehand, as do its trends."], "members": [{"member": "Mo(CO)", "note": "It's within the check.", "ωB97M-V": 6.13, "PBE0-D3(BJ)": 6.46, "r²SCAN-D4": 6.64, "B2GP-PLYP-D3(BJ)": 6.22, "CCSD(T)": 6.28}, {"member": "MoBr(CO)", "ωB97M-V": 7.89, "PBE0-D3(BJ)": 8.0, "r²SCAN-D4": 8.08, "B2GP-PLYP-D3(BJ)": 7.9, "CCSD(T)": 7.99}, {"member": "MoBr2(CO)", "ωB97M-V": 8.12, "PBE0-D3(BJ)": 8.07, "r²SCAN-D4": 7.99, "B2GP-PLYP-D3(BJ)": 7.94, "CCSD(T)": 8.07}], "agreement": {"margin": 0.05, "all methods": {"on_each_member's_sign": {"agree": 3, "disagree": 0}, "on_each_pair's_order": {"agree": 2, "disagree": 1}}, "PBE0-D3(BJ) against ωB97M-V": {"on_each_member's_sign": {"agree": 3, "disagree": 0}, "on_each_pair's_order": {"agree": 3, "disagree": 0}, "mean_difference": 0.13, "mean_absolute_difference_as_percent_of_the_mean_size": 2.2, "mean_absolute_difference_in_changes_between_members_as_percent_of_their_mean_size": 19.1}, "r²SCAN-D4 against ωB97M-V": {"on_each_member's_sign": {"agree": 3, "disagree": 0}, "on_each_pair's_order": {"agree": 2, "disagree": 1}, "mean_difference": 0.19, "mean_absolute_difference_as_percent_of_the_mean_size": 3.7, "mean_absolute_difference_in_changes_between_members_as_percent_of_their_mean_size": 32.2}, "B2GP-PLYP-D3(BJ) against ωB97M-V": {"on_each_member's_sign": {"agree": 3, "disagree": 0}, "on_each_pair's_order": {"agree": 2, "disagree": 0, "too_close_to_tell": 1}, "mean_difference": -0.0267, "mean_absolute_difference_as_percent_of_the_mean_size": 1.3, "mean_absolute_difference_in_changes_between_members_as_percent_of_their_mean_size": 13.6}, "CCSD(T) against ωB97M-V": {"on_each_member's_sign": {"agree": 3, "disagree": 0}, "on_each_pair's_order": {"agree": 3, "disagree": 0}, "mean_difference": 0.0667, "mean_absolute_difference_as_percent_of_the_mean_size": 1.4, "mean_absolute_difference_in_changes_between_members_as_percent_of_their_mean_size": 10.1}}}, {"quantity": "the adiabatic electron affinity, in eV", "methods_and_checks": ["Single points in PySCF, in a triple-zeta basis with diffuse functions (quadruple zeta for CCSD(T)), on ωB97X-D3(BJ) structures, with a shared spin–orbit shift and, unless the value is vertical, zero-point energy. A member may never have been made. Each ion has the lowest form that any start reached. Other isomers weren't searched for, and may lie lower. The check that follows covers only the members that are marked as within it. On 36 measured adiabatic electron affinities of transition metals' compounds (mostly oxides and carbonyls, with only two halides), ωB97M-V is off by a mean of 0.20 eV (9.8%), which passes the limit of 12% that was set beforehand, as do its trends."], "members": [{"member": "Mo(CO)", "note": "It's within the check. The methods disagree on the spin of Mo(CO)⁻: the doublet is lower in B2GP-PLYP-D3(BJ), by up to 0.11 eV. The relaxed Mo(CO)⁻ is taken as the quartet in every method. In ωB97M-V, Mo(CO)⁻ is a mixture of spins (⟨S²⟩ is 4.20, against 3.75 for a pure quartet), and no energy is corrected for that.", "ωB97M-V": 0.87, "PBE0-D3(BJ)": 0.74, "r²SCAN-D4": 0.76, "B2GP-PLYP-D3(BJ)": 0.78, "CCSD(T)": 1.03}, {"member": "MoBr(CO)", "ωB97M-V": 1.39, "PBE0-D3(BJ)": 1.53, "r²SCAN-D4": 1.57, "B2GP-PLYP-D3(BJ)": 1.4, "CCSD(T)": 1.56}, {"member": "MoBr2(CO)", "ωB97M-V": 2.48, "PBE0-D3(BJ)": 2.53, "r²SCAN-D4": 2.58, "B2GP-PLYP-D3(BJ)": 2.54, "CCSD(T)": 2.64}], "agreement": {"margin": 0.05, "all methods": {"on_each_member's_sign": {"agree": 3, "disagree": 0}, "on_each_pair's_order": {"agree": 3, "disagree": 0}}, "PBE0-D3(BJ) against ωB97M-V": {"on_each_member's_sign": {"agree": 3, "disagree": 0}, "on_each_pair's_order": {"agree": 3, "disagree": 0}, "mean_difference": 0.02, "mean_absolute_difference_as_percent_of_the_mean_size": 6.8, "mean_absolute_difference_in_changes_between_members_as_percent_of_their_mean_size": 16.8}, "r²SCAN-D4 against ωB97M-V": {"on_each_member's_sign": {"agree": 3, "disagree": 0}, "on_each_pair's_order": {"agree": 3, "disagree": 0}, "mean_difference": 0.0567, "mean_absolute_difference_as_percent_of_the_mean_size": 8.2, "mean_absolute_difference_in_changes_between_members_as_percent_of_their_mean_size": 18.0}, "B2GP-PLYP-D3(BJ) against ωB97M-V": {"on_each_member's_sign": {"agree": 3, "disagree": 0}, "on_each_pair's_order": {"agree": 3, "disagree": 0}, "mean_difference": -0.00667, "mean_absolute_difference_as_percent_of_the_mean_size": 3.4, "mean_absolute_difference_in_changes_between_members_as_percent_of_their_mean_size": 9.3}, "CCSD(T) against ωB97M-V": {"on_each_member's_sign": {"agree": 3, "disagree": 0}, "on_each_pair's_order": {"agree": 3, "disagree": 0}, "mean_difference": 0.163, "mean_absolute_difference_as_percent_of_the_mean_size": 10.3, "mean_absolute_difference_in_changes_between_members_as_percent_of_their_mean_size": 0.6}}}, {"quantity": "the peak of the total cross section for ionisation by electrons, in Å²", "methods_and_checks": ["The binary-encounter-Bethe (BEB) model, on PySCF's Hartree–Fock orbitals with its threshold moved to DFT's ionisation energy, or on G₀W₀'s levels from ωB97X-D3(BJ). Both have core potentials beyond Ne. On 1 measured peak cross section of a transition metal's compound, BEB on Hartree–Fock's levels is off by 0.30 Å² (2.0%), but that is too few to judge."], "members": [{"member": "Mo(CO)", "BEB on Hartree–Fock's levels": 8.84, "BEB on G₀W₀'s levels": 10.9}, {"member": "MoBr(CO)", "BEB on Hartree–Fock's levels": 11.9, "BEB on G₀W₀'s levels": 13.5}, {"member": "MoBr2(CO)", "BEB on Hartree–Fock's levels": 15.1, "BEB on G₀W₀'s levels": 17.2}], "agreement": {"BEB on G₀W₀'s levels against BEB on Hartree–Fock's levels": {"on_each_member's_sign": {"agree": 3, "disagree": 0}, "on_each_pair's_order": {"agree": 3, "disagree": 0}, "mean_difference": 1.92, "mean_absolute_difference_as_percent_of_the_mean_size": 16.1, "mean_absolute_difference_in_changes_between_members_as_percent_of_their_mean_size": 8.0}}}, {"quantity": "the mean static electronic polarisability, in Å³", "methods_and_checks": ["ωB97M-V without its VV10 term, in PySCF, with all electrons in x2c-TZVPPall and diffuse functions. The polarisability is the electronic part alone, from the dipole in small static fields. The check that follows covers only the members that are marked as within it. On 16 measured polarisabilities (of hydrides, halides, three metallocenes and OsO4), ωB97M-V is off by a mean of 0.31 Å³ (3.6%), which passes the limit of 6% that was set beforehand, as do its trends."], "members": [{"member": "Mo(CO)", "ωB97M-V": 12.6}, {"member": "MoBr(CO)", "ωB97M-V": 13.1}, {"member": "MoBr2(CO)", "ωB97M-V": 15.4}]}]}